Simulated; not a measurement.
{"formula": "TaNiCu2", "space_group": "Pmmn", "property": "optical response and colour of a metal", "method": {"name": "r²SCAN", "program": "dft", "known_error": "In our tests on 21 metals, its reflectance near 633 nm missed the measured one by 4 percentage points in the median, but by 19 to 28 in copper, TiN and AuAl₂, and in an earlier test by 38 in VN."}, "notes": ["The spectrum is that of independent particles, without local fields or spin–orbit coupling. The free electrons' damping isn't calculated, but taken as 0.1 eV. The transitions between bands are smeared by 0.1 eV, and their lifetimes, which would smooth peaks and dips, are left out.", "A reflectance is a flat surface's at normal incidence, and the colour is that of its mirror reflection in daylight. They and ε are means over polarisations. The film is free-standing and has that mean ε, and the sunlight is AM1.5G. The sphere is far smaller than the wavelength, and a value for a range is a mean over photon energy. The dip is the lowest clear local minimum from 390 to 750 nm, and its place is only rough.", "r²SCAN puts the filled d bands of Cu too high, so any transitions from them begin too low, in a true metal by some tenths of an eV.", "The lowest plasmon is taken as the first energy at which ε₁ rises through zero with an ε₂ under 2, or under 5 if that zero is sharp. The strongest peak of energy loss can lie far higher. Over 8 eV ε₁ often grazes zero, so the plasmon can be many eV wide, and another zero could have counted. Its energy hasn't been tested against measurement."], "structure": {"origin_choice": 2, "cell": {"a": 4.284, "b": 5.219, "c": 4.546}, "sites": [["Ta", "2a", 0.25, 0.25, 0.1346], ["Ni", "2b", 0.25, 0.75, 0.1608], ["Cu", "4e", 0.25, 0.5031, 0.6442]], "relaxed_in": "r²SCAN", "starting_structure": "a calculated one from the Open Quantum Materials Database"}, "values": {"unscreened_plasma_energy_of_free_electrons_eV": 4.02, "least_unscreened_plasma_energy_over_polarisations_eV": 2.54, "polarisation_of_plasmon_and_onset": "along b", "lowest_plasmon_eV": 16.0, "interband_onset_eV": null, "reflectance_percent": {"450 nm": 52, "550 nm": 54, "633 nm": 53, "650 nm": 54}, "permittivity_at_633_nm": {"ε1": 6.0, "ε2": 22}, "dip_in_reflectance": {"wavelength_nm": 600, "reflectance_percent": 52}, "interband_ε2": {"0.5 eV": 33, "0.75 eV": 28, "1 eV": 24, "1.25 eV": 25, "1.5 eV": 26, "2 eV": 22, "3 eV": 19, "5 eV": 11}, "colour_CIELAB": {"L*": 78, "a*": -3, "b*": 1, "C*": 3}, "sunlight_absorbed_by_an_opaque_piece_percent": 44, "daylight_through_a_10_nm_film_percent": 19, "width_of_hyperbolic_range_eV": 0.0, "absorption_of_a_small_sphere_in_water_um2_per_um3": {"400 to 700 nm": 12, "700 to 1350 nm": 3.9}, "mean_interband_ε2_from_800_to_2500_nm": 27}, "ground_state": {"method": "r²SCAN", "program": "dft", "energy_above_hull_meV_per_atom": 83, "magnetic_order": "none"}, "notes_on_the_results": {"notes": ["The free electrons' plasma energy is 4.02 eV (3.7 along a, 5.3 along b and 2.5 along c). The plasmon is given for light polarised along b, where the crystal conducts best. That polarisation's ε₁ first rises through zero at 2.01 eV, but with an ε₂ of 16 that is too damped to count as a plasmon. The lowest zero that is sharp, or has little loss, is the plasmon at 16.00 eV.", "For light polarised along b, the ε₂ of the transitions between bands is already over 1 at 0.3 eV, the lowest energy that is looked at, so no onset is given. A clear window, in which it stays under 1 just above the plasmon, is looked for only where the plasmon lies under 5 eV.", "At 633 nm, by axis, ε is 15 + 22i along a, −1.3 + 16i along b and 4.4 + 28i along c. Depending on the polarisation, it reflects 50% along a, 52% along b and 57% along c, a contrast of 7 points.", "The absorption of a small sphere of it in water has no strong, clear peak between 0.5 and 5 eV, but rises to 50 μm² per μm³ by 5 eV. The sphere's plasmon needs ε₁ near −3.5 and a small ε₂.", "From 0.38 eV to 2.01 eV, ε₁ is negative for one polarisation and positive for another, and that is the widest of several such stretches. But to count as hyperbolic it has to be larger in size than ε₂ in both, and no such range is 0.05 eV wide. Within that stretch it comes nearest at 0.76 eV, where ε is −1.6 + 20i along a, −34 + 45i along b and 23 + 30i along c."]}, "run_times": {"this_property": ["r²SCAN single point with independent-particle optics (8 atoms, 560 k-points, 280-point k-mesh for the optics, 123 bands, k·p interpolation between the k-points): 1.8 min on 4 vCPUs (Intel Xeon)."]}}